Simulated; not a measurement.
{"formula": "La3Ni2Sn7", "space_group": "Cmmm", "property": "optical response and colour of a metal", "method": {"name": "r²SCAN", "program": "dft", "known_error": "In our tests on 21 metals, its reflectance near 633 nm missed the measured one by 4 percentage points in the median, but by 19 to 28 in copper, TiN and AuAl₂, and in an earlier test by 38 in VN."}, "notes": ["The spectrum is that of independent particles, without local fields or spin–orbit coupling. The free electrons' damping isn't calculated, but taken as 0.1 eV. The transitions between bands are smeared by 0.1 eV, and their lifetimes, which would smooth peaks and dips, are left out.", "A reflectance is a flat surface's at normal incidence, and the colour is that of its mirror reflection in daylight. They and ε are means over polarisations. The film is free-standing and has that mean ε, and the sunlight is AM1.5G. The sphere is far smaller than the wavelength, and a value for a range is a mean over photon energy.", "r²SCAN misplaces the f levels of La, so the transitions from or to them are unreliable.", "The lowest plasmon is taken as the first energy at which ε₁ rises through zero with an ε₂ under 2, or under 5 if that zero is sharp. The strongest peak of energy loss can lie far higher. Over 8 eV ε₁ often grazes zero, so the plasmon can be many eV wide, and another zero could have counted. Its energy hasn't been tested against measurement."], "caution": "The crystal's structure or ground state is in some doubt; see the notes after the results.", "structure": {"cell": {"a": 4.576, "b": 28.696, "c": 4.56}, "sites": [["La", "2a", 0, 0, 0], ["La", "4i", 0, 0.1801, 0], ["Ni", "4j", 0, 0.3657, 0.5], ["Sn", "2c", 0.5, 0, 0.5], ["Sn", "4i", 0, 0.4098, 0], ["Sn", "4j", 0, 0.0908, 0.5], ["Sn", "4j", 0, 0.2797, 0.5]], "relaxed_in": "r²SCAN", "starting_structure": "a calculated one from the Alexandria database"}, "values": {"unscreened_plasma_energy_of_free_electrons_eV": 2.83, "least_unscreened_plasma_energy_over_polarisations_eV": 1.85, "polarisation_of_plasmon_and_onset": "along a", "lowest_plasmon_eV": 13.3, "interband_onset_eV": null, "reflectance_percent": {"450 nm": 54, "550 nm": 54, "633 nm": 54, "650 nm": 54}, "permittivity_at_633_nm": {"ε1": 0.3, "ε2": 20}, "interband_ε2": {"0.5 eV": 91, "0.75 eV": 56, "1 eV": 40, "1.25 eV": 34, "1.5 eV": 25, "2 eV": 20, "3 eV": 16, "5 eV": 8.0}, "colour_CIELAB": {"L*": 79, "a*": 0, "b*": 1, "C*": 1}, "sunlight_absorbed_by_an_opaque_piece_percent": 40, "daylight_through_a_10_nm_film_percent": 22, "width_of_hyperbolic_range_eV": 0.0, "absorption_of_a_small_sphere_in_water_um2_per_um3": {"400 to 700 nm": 14, "700 to 1350 nm": 5.1}, "mean_interband_ε2_from_800_to_2500_nm": 46}, "ground_state": {"method": "r²SCAN", "program": "dft", "energy_above_hull_meV_per_atom": 54, "magnetic_order": "none"}, "notes_on_the_results": {"notes": ["The free electrons' plasma energy is 2.83 eV (3.3 along a, 1.9 along b and 3.2 along c). The plasmon is given for light polarised along a, where the crystal conducts best. With the transitions between bands, the lowest plasmon lies at 13.30 eV, where that polarisation's ε₁ rises through zero and ε₂, with the free electrons' part, is 0.37.", "For light polarised along a, the ε₂ of the transitions between bands is already over 1 at 0.3 eV, the lowest energy that is looked at, so no onset is given. A clear window, in which it stays under 1 just above the plasmon, is looked for only where the plasmon lies under 5 eV.", "At 633 nm, by axis, ε is −3.8 + 21i along a, 5.0 + 21i along b and −0.30 + 17i along c. Depending on the polarisation, it reflects 58% along a, 51% along b and 51% along c, a contrast of 7 points.", "The absorption of a small sphere of it in water has no strong, clear peak between 0.5 and 5 eV, but rises to 66 μm² per μm³ by 5 eV. The sphere's plasmon needs ε₁ near −3.5 and a small ε₂.", "From 1.62 eV to 2.93 eV, ε₁ is negative for one polarisation and positive for another, and that is the widest of several such stretches. But to count as hyperbolic it has to be larger in size than ε₂ in both, and no such range is 0.05 eV wide. Within that stretch it comes nearest at 1.96 eV, where ε is −3.8 + 21i along a, 5.0 + 21i along b and −0.27 + 17i along c.", "The remaining notes are on the crystal's structure and ground state.", "The crystal lies 54 meV per atom above another structure of this formula, one from the Materials Project in space group Cmmm too but with its atoms arranged differently."]}, "run_times": {"this_property": ["r²SCAN single point with independent-particle optics (12 atoms, 196 k-points, 213 bands, k·p interpolation between the k-points): 5.1 min on 4 vCPUs (Intel Xeon)."]}}